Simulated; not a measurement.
{"subject": "BP with Be on 1.56% of the B sites (6.7×10²⁰ cm⁻³)", "series": ["Dopants on 1.56% of the B sites of BP (6.7×10²⁰ cm⁻³)", "Be on B in BP"], "host": {"name": "BP", "space_group": "F-43m", "conventional_vectors_ang": {"a": [4.536, 0.0, 0.0], "b": [0.0, 4.536, 0.0], "c": [0.0, 0.0, 4.536]}, "about": "Its lattice was relaxed beforehand in our DFT code, with r²SCAN.", "conduction_edge_at": "0.82 of the way from Γ to X", "valence_edge_at": "Γ"}, "cell": {"about": "One neutral dopant in a periodic cell with the undoped lattice, so the dopants form an ordered array, all of them substitutional, with no pairs, clusters or compensating defects. It doesn't show whether so much can be dissolved, or how much of it would be active in a real sample. In particular, one neutral dopant can't form a negative DX centre by taking another's electron.", "formula": "B63P64Be", "nearest_dopants_apart_ang": 12.8, "vectors_ang": [[0.0, 9.072, 9.072], [9.072, 0.0, 9.072], [9.072, 9.072, 0.0]]}, "structure": {"method": "r²SCAN in VASP 6.6.1 (our patched build), on a k-mesh of 3×3×3, through Γ, with our own optimiser. PBEsol first relaxed 6 starts with no symmetry in a cell of 64 atoms: the dopant on its site, with its neighbours moved out or in, with a bond broken in either of two ways, and shaken. r²SCAN then relaxed the lowest few there, each with the symmetry that it nearly had, and the best once more with no symmetry and a bond stretched. The lowest, and up to three others that might be lower at this concentration, were then relaxed in this cell. A form with less symmetry is taken only if it's lower by about 0.03 eV. In r²SCAN, a dopant whose valence differs from the replaced atom's began with a moment, and unless one is given lost it, or was lower without it. A hybrid's own relaxation, which wasn't run, might trap a carrier that this leaves free.", "site": "B site, beside 4 P", "point_group": "-43m", "keeps_the_site's_symmetry": true, "dopant's_move_ang": 0.0, "bonds_ang": ["P 2.038", "P 2.038", "P 2.038", "P 2.038"], "the_replaced_atom's_bonds_ang": ["P 1.964", "P 1.964", "P 1.964", "P 1.964"], "atoms_near_the_dopant_ang": ["Be 0.000 0.000 0.000", "P 1.176 -1.176 -1.176", "P -1.176 -1.176 1.176", "P 1.176 1.176 1.176", "P -1.176 1.176 -1.176", "B 2.282 2.282 0.010", "B -2.282 -2.282 0.010", "B 2.282 0.010 2.282", "B -0.010 -2.282 2.282", "B -2.282 0.010 -2.282", "B -0.010 2.282 -2.282", "B 0.010 2.282 2.282", "B -2.282 -0.010 2.282", "B -2.282 2.282 -0.010", "B 0.010 -2.282 -2.282", "B 2.282 -0.010 -2.282", "B 2.282 -2.282 -0.010", "P -1.133 1.133 3.398", "P -3.399 1.133 1.133", "P -1.133 3.398 1.133", "P -1.133 -3.399 -1.133", "P 3.398 1.133 -1.133", "P 1.133 -3.399 1.133", "P 3.398 -1.133 1.133", "P -1.133 -1.133 -3.399", "P 1.133 1.133 -3.399", "P 1.133 -1.133 3.399", "P -3.399 -1.133 -1.133", "P 1.133 3.399 -1.133"]}, "lattice_strain": {"method": "r²SCAN in VASP 6.6.1 (our patched build): the doped cell's stress, less the undoped cell's and corrected for the plane waves' cutoff and the forces left on its atoms, over the host's stiffness. This is the strain that would free the cell, to first order, averaged over the dopant's orientations. It includes the free carriers' own effect. The bands below are at the undoped lattice, and the gap's further change is the undoped host's under this strain, in r²SCAN.", "known_error": "Against measured lattices, for 17 dopants in Si, Ge, diamond, GaAs, GaSb and two oxides, the median error in the strain over the dopants' density was 0.25 Å³, or 9%, with every sign right, which passed our check. In those oxides, Nb's in SrTiO₃ was 1% too large, and Sn's in In₂O₃ 37% too small. It has no layered host.", "mean_linear_strain_percent": 0.127, "linear_strain_over_the_dopants'_density_ang3": 1.9, "gap's_further_change_eV": 0.005}, "bands": {"method": "Each method is a self-consistent run in VASP 6.6.1 (our patched build) on the structure above, with a Gaussian smearing of 0.08 eV and no spin–orbit coupling. Our own script unfolds its orbitals by projecting them on the host's Bloch states. A doped cell's band edge is where most of the weight of the host's edge state has gone, so the dopant's own states may lie in the gap beyond it. Where the dopant splits degenerate states, an edge or valley is the mean of those that fold onto one k-point of the cell. Changes are from the same cell with no dopant, and an edge's own shift is against the mean potential at the cores of the host's atoms beyond the dopant's neighbours. A share on an atom is that of the weight within all the atoms' spheres. Carriers count as free where over half of their orbital (or 35%, if that gives a whole number of them) lies on the host's few states nearest the edge, or nearly all on its nearest dozen, and the edge itself holds some. Two filled orbitals that share one such state evenly count as one. The plane waves reach 330 eV, with the PAW files B_GW, Be_GW and P_GW. The undoped host's Fermi surface for that many carriers comes from fine k-meshes of its primitive cell, in the same method, at 0 K, and gives the rigid bands' values. The unfolded band's shift and slope at 4 pairs of k-points then give the values with the dopant, and those with the same carriers in a uniform background in its place. Those points lie away from the array's Bragg planes, on HSE06's surface for the nearest of 0.5, 1, 2 or 3 carriers in the cell. An ordered array also slows an orbital just by mixing in the host's states that it folds nearby, as a random alloy wouldn't. So the slope is divided by that which the same mixture of up to 14 of the nearest would have in the rigid bands. The Fermi level and the edges keep the array's repulsion between those states, except among nearly level ones, whose mean is taken. The optical mass is ne²/ε₀ωp², with ωp unscreened, so a measured plasma edge lies lower by about √ε∞. It has no enhancement by phonons. None of these functionals has the carriers' dynamical screening, which narrows a real doped crystal's gap, and only the hybrid has part of their exchange. The array folds host states near the valence edge onto each other, and the dopant's self-consistent potential mixes them. The scattering potential is the root-mean-square matrix element between those that first become nearly level, about 0.33 eV from the edge and 0.60 Å⁻¹ apart, times the cell's volume. Where a second band is nearly level at the same wavevector, the mean includes the element with it too, which may be zero by symmetry. In the Born approximation the rate of scattering between them goes as its square. It isn't a mobility, and says nothing of scattering between other states. It's left out where the dopant mixes them strongly with further levels.", "known_error": "The masses missed our check against measured plasma energies: for 10 pairs of host and dopant, HSE06's median error was 32%, and the meta-GGAs' 19 to 34%. In HSE06, Mo in In₂O₃ got no mass, and counts as a miss. P in Ge was within 1%, Sn in In₂O₃ about 10% too light, C in GaAs 45% too heavy, and Nb in SrTiO₃ 65% too light. Two labs' masses for Al in ZnO themselves differ by a factor of 1.8. The rise of the absorption edge, or of the Fermi level over the valence edge, missed our check: for 10 donors in oxides and GaN, HSE06's was always above the measured one, by a median of 0.24 eV, or 82%, and the meta-GGAs' by 0.23 to 0.29 eV. It had the right order in 39 of the 41 pairs of one lab's samples that differ by over 0.05 eV. The gap's narrowing by carriers missed our check: for Si in β-Ga₂O₃ and Zn in GaAs, HSE06 gave only about 12% of that inferred from measurements, and the meta-GGAs about 5%. In our tests on F in ZnO and Al in Si, a cutoff of 620 eV with finer grids moved the meta-GGAs' change of gap, Fermi level and mass by at most 1%. For Al in 54 atoms of Si, a finer k-mesh moved HSE06's by 3%, 1% and under 1%. The array's shape matters. For 147 dopants in two shapes of cell, scaled to one concentration, r²SCAN's change of gap differed by a median of 0.012 eV (28% of it), and for one in ten by over 0.04 eV, or more than its own size. Between two shapes of cell, for 120 donors and acceptors in r²SCAN, the dopant's effect on the Fermi level differed by a median of 0.006 eV (2% of its depth), and for one in ten by over 0.04 eV (9%). Its effect on the mass differed by under 4% of the mass for nine in ten.", "HSE06, a screened hybrid": {"k_mesh": "2×2×2, through Γ", "spin": "It was run without spin.", "outcome": "Each dopant gives 1 free hole to the host's valence band, or 6.7×10²⁰ cm⁻³.", "undoped_gap_eV": 1.963, "gap_change_eV": -0.091, "conduction_edge": {"shift_eV": 0.044, "weight_kept_percent": 99, "on_the_dopant_percent": 0.4}, "valence_edge": {"shift_eV": 0.135, "weight_kept_percent": 93, "on_the_dopant_percent": 2.2}, "free_holes": {"with_the_dopant": {"fermi_level_below_the_valence_edge_eV": 0.226, "fermi_level_below_the_conduction_edge_eV": 2.098, "optical_mass_in_electron_masses": 0.403, "unscreened_plasma_energy_eV": 1.51}, "undoped_in_a_uniform_background": {"gap_change_eV": -0.015, "fermi_level_below_the_valence_edge_eV": 0.234, "optical_mass_in_electron_masses": 0.388, "unscreened_plasma_energy_eV": 1.54}, "undoped_with_rigid_bands": {"fermi_level_below_the_valence_edge_eV": 0.228, "optical_mass_in_electron_masses": 0.392, "unscreened_plasma_energy_eV": 1.54, "states_at_the_fermi_level_per_eV_cm3": 4.5e+21}}, "band_at_the_fermi_surface": {"slope_over_the_undoped_band's": 0.97, "at_each_pair_of_k_points": [0.98, 0.97, 0.97, 0.98], "with_only_the_seven_nearest_put_down_to_the_array": 0.98, "with_the_array's_own_slowing": 0.92, "weight_kept_percent": 89, "on_the_dopant_percent": 2.6, "mostly_in_its_shell": "p", "on_the_replaced_atom_when_undoped_percent": 0.7}, "scattering_potential_for_holes_eV_ang3": 30.0}, "r²SCAN, a meta-GGA": {"k_mesh": "6×6×6, through Γ", "spin": "It was run without spin.", "outcome": "Each dopant gives 1 free hole to the host's valence band, or 6.7×10²⁰ cm⁻³.", "undoped_gap_eV": 1.411, "gap_change_eV": -0.062, "conduction_edge": {"shift_eV": 0.044, "weight_kept_percent": 99, "on_the_dopant_percent": 0.4}, "valence_edge": {"shift_eV": 0.105, "weight_kept_percent": 94, "on_the_dopant_percent": 2.2}, "free_holes": {"with_the_dopant": {"fermi_level_below_the_valence_edge_eV": 0.221, "fermi_level_below_the_conduction_edge_eV": 1.57, "optical_mass_in_electron_masses": 0.403, "unscreened_plasma_energy_eV": 1.51}, "undoped_in_a_uniform_background": {"gap_change_eV": 0.01, "fermi_level_below_the_valence_edge_eV": 0.229, "optical_mass_in_electron_masses": 0.389, "unscreened_plasma_energy_eV": 1.54}, "undoped_with_rigid_bands": {"fermi_level_below_the_valence_edge_eV": 0.229, "optical_mass_in_electron_masses": 0.388, "unscreened_plasma_energy_eV": 1.54, "states_at_the_fermi_level_per_eV_cm3": 4.5e+21}, "rigid_bands'_change_with_spin_orbit_coupling": {"fermi_level's_depth_eV": 0.013, "optical_mass_percent": 2}}, "band_at_the_fermi_surface": {"slope_over_the_undoped_band's": 0.96, "at_each_pair_of_k_points": [0.96, 0.96, 0.96, 0.97], "with_only_the_seven_nearest_put_down_to_the_array": 0.97, "with_the_array's_own_slowing": 0.92, "weight_kept_percent": 90, "on_the_dopant_percent": 2.6, "mostly_in_its_shell": "p", "on_the_replaced_atom_when_undoped_percent": 0.7}, "scattering_potential_for_holes_eV_ang3": 29.0}, "TASK, a meta-GGA made for band gaps": {"k_mesh": "6×6×6, through Γ", "spin": "It was run without spin.", "outcome": "Each dopant gives 1 free hole to the host's valence band, or 6.7×10²⁰ cm⁻³.", "undoped_gap_eV": 1.479, "gap_change_eV": -0.06, "conduction_edge": {"shift_eV": 0.047, "weight_kept_percent": 99, "on_the_dopant_percent": 0.3}, "valence_edge": {"shift_eV": 0.107, "weight_kept_percent": 94, "on_the_dopant_percent": 1.9}, "free_holes": {"with_the_dopant": {"fermi_level_below_the_valence_edge_eV": 0.252, "fermi_level_below_the_conduction_edge_eV": 1.67, "optical_mass_in_electron_masses": 0.359, "unscreened_plasma_energy_eV": 1.6}, "undoped_in_a_uniform_background": {"gap_change_eV": 0.01, "fermi_level_below_the_valence_edge_eV": 0.26, "optical_mass_in_electron_masses": 0.348, "unscreened_plasma_energy_eV": 1.63}, "undoped_with_rigid_bands": {"fermi_level_below_the_valence_edge_eV": 0.26, "optical_mass_in_electron_masses": 0.348, "unscreened_plasma_energy_eV": 1.63, "states_at_the_fermi_level_per_eV_cm3": 4e+21}}, "band_at_the_fermi_surface": {"slope_over_the_undoped_band's": 0.97, "at_each_pair_of_k_points": [0.97, 0.96, 0.97, 0.97], "with_only_the_seven_nearest_put_down_to_the_array": 0.97, "with_the_array's_own_slowing": 0.93, "weight_kept_percent": 91, "on_the_dopant_percent": 2.2, "mostly_in_its_shell": "p", "on_the_replaced_atom_when_undoped_percent": 0.7}, "scattering_potential_for_holes_eV_ang3": 29.0}, "LAK, a meta-GGA made for gaps and bonding": {"k_mesh": "6×6×6, through Γ", "spin": "It was run without spin.", "outcome": "Each dopant gives 1 free hole to the host's valence band, or 6.7×10²⁰ cm⁻³.", "undoped_gap_eV": 1.768, "gap_change_eV": -0.069, "conduction_edge": {"shift_eV": 0.045, "weight_kept_percent": 99, "on_the_dopant_percent": 0.3}, "valence_edge": {"shift_eV": 0.113, "weight_kept_percent": 93, "on_the_dopant_percent": 2.4}, "free_holes": {"with_the_dopant": {"fermi_level_below_the_valence_edge_eV": 0.221, "fermi_level_below_the_conduction_edge_eV": 1.92, "optical_mass_in_electron_masses": 0.409, "unscreened_plasma_energy_eV": 1.5}, "undoped_in_a_uniform_background": {"gap_change_eV": 0.01, "fermi_level_below_the_valence_edge_eV": 0.231, "optical_mass_in_electron_masses": 0.392, "unscreened_plasma_energy_eV": 1.53}, "undoped_with_rigid_bands": {"fermi_level_below_the_valence_edge_eV": 0.231, "optical_mass_in_electron_masses": 0.392, "unscreened_plasma_energy_eV": 1.53, "states_at_the_fermi_level_per_eV_cm3": 4.5e+21}}, "band_at_the_fermi_surface": {"slope_over_the_undoped_band's": 0.96, "at_each_pair_of_k_points": [0.96, 0.95, 0.96, 0.96], "with_only_the_seven_nearest_put_down_to_the_array": 0.96, "with_the_array's_own_slowing": 0.91, "weight_kept_percent": 88, "on_the_dopant_percent": 2.8, "mostly_in_its_shell": "p", "on_the_replaced_atom_when_undoped_percent": 0.7}, "scattering_potential_for_holes_eV_ang3": 30.0}, "agreement": "The methods agree on the number of free carriers. At the undoped lattice the gap narrows in HSE06, r²SCAN, TASK and LAK. Against the rigid bands', the optical mass changes by no more than 8% in HSE06, r²SCAN, TASK and LAK."}, "run_times": ["PBEsol relaxation of a doped cell in VASP, 6 runs (64 atoms): 103 to 218 s each on 8 vCPUs (AMD EPYC, Intel Xeon).", "r²SCAN relaxation of a doped cell in VASP, 2 runs (64 to 128 atoms): 201 to 807 s each on 16 vCPUs (AMD EPYC).", "r²SCAN relaxation of a doped cell in VASP (64 atoms): 444 s on 32 vCPUs (Intel Xeon).", "r²SCAN bands of the doped cell in VASP (128 atoms): 1,151 s on 32 vCPUs (AMD EPYC).", "r²SCAN stress of the doped cell in VASP (128 atoms): 1,498 s on 32 vCPUs (Intel Xeon).", "r²SCAN stress of the undoped cell in VASP (128 atoms): 1,721 s on 32 vCPUs (AMD EPYC).", "r²SCAN bands of the undoped cell in VASP (128 atoms): 1,749 s on 32 vCPUs (AMD EPYC).", "r²SCAN bands of the undoped cell with carriers in a uniform background in VASP (128 atoms): 998 s on 32 vCPUs (AMD EPYC).", "TASK bands of the doped cell in VASP (128 atoms): 1,057 s on 32 vCPUs (Intel Xeon).", "TASK bands of the undoped cell in VASP (128 atoms): 1,774 s on 32 vCPUs (Intel Xeon).", "TASK bands of the undoped cell with carriers in a uniform background in VASP (128 atoms): 1,584 s on 32 vCPUs (Intel Xeon).", "LAK bands of the doped cell in VASP (128 atoms): 1,059 s on 32 vCPUs (AMD EPYC).", "LAK bands of the undoped cell in VASP (128 atoms): 1,254 s on 32 vCPUs (AMD EPYC).", "LAK bands of the undoped cell with carriers in a uniform background in VASP (128 atoms): 1,199 s on 32 vCPUs (AMD EPYC).", "HSE06 bands of the doped cell in VASP (128 atoms): 7,737 s on 32 vCPUs (AMD EPYC).", "HSE06 bands of the undoped cell in VASP (128 atoms): 7,062 s on 32 vCPUs (AMD EPYC).", "HSE06 bands of the undoped cell with carriers in a uniform background in VASP (128 atoms): 5,800 s on 32 vCPUs (AMD EPYC)."]}